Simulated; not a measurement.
{"formula": "K2V3O8", "space_group": "P4bm", "property": "surface energy and band edges", "of": {"face": "(2 0 1)", "terminations": ["O (out of VO), with VO at 1.54 Å beneath it as cut", "O, with O at 0.24 Å, O at 0.93 Å, V (out of VO) at 1.03 Å and K at 1.28 Å beneath it as cut"]}, "method": {"name": "r²SCAN+U (U = 1 eV on V) on a slab", "program": "dft"}, "notes": ["The cut isn't flat, but goes round some atoms.", "The cut breaks 16.3 K–O (2.77 to 3.52 Å) and 3.3 V–O (1.95 Å) bonds per nm², for the two new faces together.", "The slab's two sides differ, so its energy and stress are their means, and any pair of numbers is in the order of the terminations.", "With a U, the d or f electrons at a face may have several states, and no other was sought.", "The slab is bare and stoichiometric. A learned potential (PET-OMat) chose its cut.", "The remaining notes are on the crystal's structure and ground state.", "r²SCAN+U can choose the wrong magnetic order, or give one to a crystal that really has none.", "A U can give moments to a compound with one d electron that really has none, as it does the metal SrVO₃, and VO₂, whose ions really pair."], "caution": "Some of these results are doubtful; see the notes after them.", "values": {"mean_surface_energy_J_per_m2": null, "ionisation_energy_eV": null, "electron_affinity_eV": null}, "structure": {"cell": {"a": 8.872, "c": 5.282}, "sites": [["K", "4c", 0.1691, 0.6691, 0], ["V", "2a", 0, 0, 0.461], ["V", "4c", 0.3659, 0.8659, 0.4685], ["O", "2a", 0, 0, 0.7639], ["O", "2b", 0.5, 0, 0.3465], ["O", "4c", 0.3693, 0.8693, 0.7777], ["O", "8d", 0.0866, 0.1921, 0.3533]], "relaxed_in": "r²SCAN+U (U = 1 eV on V)", "starting_structure": "a calculated one from the Materials Project", "slab": {"atoms": 156, "thickness_A": 20.4, "surface_cell": {"a": 8.87, "b": 13.8, "gamma": 90.0}}}, "ground_state": {"method": "r²SCAN+U", "program": "dft", "energy_above_hull_meV_per_atom": 0, "magnetic_order": "ferromagnetic", "kind_of_order_is_decided_in_this_method": false}, "notes_on_the_results": {"notes": ["Those differ slightly, which adds to the error of any difference between the runs, and can by itself fail a check.", "As cut, the slab has an electric field inside, from a polar cut or from charge that passes between its sides, and it wasn't relaxed. Another termination of this face needn't have one. Such a field tilts a slab's levels, and makes its energy depend on its thickness. So its figures are unreliable, and none is given as a value.", "The remaining notes are on the crystal's structure and ground state.", "The magnetic order is undecided, since the lowest states are too close to rank with confidence."], "on_the_method": {"known_error": "None applies, since it gives no value."}}, "run_times": {"this_property": ["The learned potential PET-OMat, first guess at the structure, which DFT may not use (26 atoms): 7 s on 4 vCPUs (Intel Xeon).", "The learned potential PET-OMat, screening and relaxations of candidate slabs, 8 runs: from 13 s (at most 96 atoms) to 6.6 min (at most 96 atoms, 6 faces) on 16 vCPUs, summing to 28 min.", "r²SCAN+U single point (78 atoms, 9 k-points, spin-polarised, cell with vacuum): 20 min on 16 vCPUs (AMD EPYC).", "r²SCAN+U single point, 2 runs (spin-polarised, cell with vacuum): 19 min (130 atoms, 6 k-points) and 39 min (78 atoms, 49 k-points) on 32 vCPUs (Intel Xeon).", "r²SCAN+U single point, 4 runs (26 atoms, spin-polarised): from 32 s (36 k-points) to 46 s (48 k-points) on 4 vCPUs (AMD EPYC), summing to 2.5 min.", "r²SCAN+U single point, 14 runs (spin-polarised): from 26 s (26 atoms, 60 k-points) to 32 min (182 atoms, 6 k-points, cell with vacuum) on 16 vCPUs, summing to 73 min.", "r²SCAN+U single point, 3 runs (spin-polarised, cell with vacuum): from 19 min (156 atoms, 28 k-points) to 37 min (130 atoms, 42 k-points) on 32 vCPUs (AMD EPYC), summing to 81 min.", "r²SCAN+U relaxation in a fixed cell, 5 runs (spin-polarised): from 49 s (26 atoms, 36 k-points, 6 steps) to 11 min (78 atoms, 8 k-points, cell with vacuum, 27 steps) on 16 vCPUs (AMD EPYC), summing to 20 min.", "r²SCAN+U single point with band energies, 2 runs (78 atoms, 12 k-points, bands at 29 k-points, spin-polarised, cell with vacuum): 4.7 min each on 16 vCPUs (AMD EPYC).", "r²SCAN+U single point with band energies (26 atoms, 16 k-points, bands at 1 k-point, spin-polarised): 22 s on 4 vCPUs (AMD EPYC).", "HSE06 single point with band energies (26 atoms, 16 k-points, bands at 2 k-points, spin-polarised): 50 s on 16 vCPUs (AMD EPYC).", "HSE06 single point, 2 runs (52 atoms, 6 k-points, spin-polarised, cell with vacuum): 62 to 67 min each on 16 vCPUs (AMD EPYC).", "r²SCAN+U single point, out of memory (130 atoms, 42 k-points, spin-polarised, cell with vacuum): 63 s on 32 vCPUs (AMD EPYC).", "Together these used 150 vCPU-hours.", "These runs were for 7 cuts of its faces together."]}}